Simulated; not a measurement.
{"formula": "Hf3RhIrCuAl3", "space_group": "P-6", "property": "Bader charges", "method": {"name": "r²SCAN, with Bader's analysis of the density", "program": "our DFT code", "known_error": "In our tests on over 100 crystals, our DFT code's and VASP's mean charges of an element differed by 0.01 e in the median, and by about 0.3 e at most, in perchlorates, where our DFT code's match a calculation with all the electrons."}, "notes": ["A Bader charge is not an oxidation state: in a salt it's usually smaller, and in an alloy it also counts how the atoms share the space.", "Our own script averages the atoms' charges, and gives any maximum of the density on a bond between two like atoms of a non-metal or metalloid to those atoms.", "Electrons between the atoms, as in an electride, count as an atom's unless the density has a maximum there.", "The values leave out spin–orbit coupling."], "values": {"mean_charges_e": {"Hf": 1.63, "Rh": -2.52, "Ir": -3.1, "Cu": -2.65, "Al": 1.13}, "mean_basin_volumes_Å3": {"Hf": 13.7, "Rh": 25.1, "Ir": 28.4, "Cu": 23.8, "Al": 10.4}}, "structure": {"cell": {"a": 7.181, "c": 3.351}, "sites": [["Hf", "3j", 0.0672, 0.3332, 0], ["Rh", "1b", 0, 0, 0.5], ["Ir", "1d", "1/3", "2/3", 0.5], ["Cu", "1e", "2/3", "1/3", 0], ["Al", "3k", 0.41, 0.3327, 0.5]], "relaxed_in": "r²SCAN", "starting_structure": "a calculated one from the Open Quantum Materials Database"}, "ground_state": {"method": "r²SCAN", "program": "our DFT code", "energy_above_hull_meV_per_atom": 8, "magnetic_order": "none"}, "run_times": {"this_property": ["Our DFT code, r²SCAN single point with Bader charges (9 atoms, 735 k-points): 52 s on 4 vCPUs (AMD EPYC)."]}}